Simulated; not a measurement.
{"title": "A matched pair for the selective deposition of Ru: Ru(tmm)(CO)₃, with SiMe₂Cl₂ as the inhibitor, on Ru(0001) and on Si₃N₄", "precursor": "Ru(tmm)(CO)₃ [tricarbonyl(trimethylenemethane)ruthenium]", "inhibitor": "SiMe₂Cl₂ [dichlorodimethylsilane]", "method": "Plane-wave PAW DFT, on periodic slabs. Learned potentials quenched any glass and proposed the poses and paths, and r²SCAN+rVV10 refined the lowest, so it gives the structures, bond lengths and charges. The other functionals' energies are single points on those structures, with hybrids only where the slab has a gap. A lower pose or path may exist, and only a few sorts of first reaction were searched. On a layer those were up to three sorts at what is left of the surface, and one attack on the inhibitor.", "known_errors": "Such calculations failed our test of whether they predict a measured selectivity. A kinetic rule, which we fixed beforehand, turned their energies into a call of growth on one surface, on the other, or with no selectivity. It was right for 22 of 50 published cases (44%), where always saying “no selectivity” is right for 25. Of the 25 selective cases it got 6 and had 3 backwards, and it called 9 of the other 25 selective. Where all the functionals agreed it was right for 19 of 38. On 24 further cases it got 11, as does that same guess. This tests the slabs, the energies and that rule together, and says nothing of any one energy's accuracy. The simpler comparisons of rates that are given here weren't tested themselves, and neither they nor the methods' agreement should be read as a forecast of whether or where a film grows. Each surface is one small, ideal patch, which is taken to stay as it is. A rate is that of the most reactive site that was found, however scarce, so a face with few such sites can seem as reactive as one with many. Steps, grain boundaries, dirt, later reactions, the precursor's decomposition in the gas and the growth of nuclei are left out, so a ratio of first steps' rates isn't a film's selectivity. This method's transition states missed our check against measurements: r²SCAN+rVV10 put 18 of 19, mostly of small molecules on silicon and metals, lower against the gas than experiments do, and was off by 0.38 eV on average (76% of their mean size, or 3.7 decades in a rate at 250 °C), and rev-vdW-DF2 by 0.30 eV (59%). A second check judged r²SCAN+rVV10's mean errors by pass marks that we fixed beforehand. Its measurements are mostly of small molecules, and its desorptions mostly of weakly bound ones, near 200 K. The 55 free-energy barriers to desorption from metals were 22% off, mostly too high, which passes, but is no better than guessing one value for all (rev-vdW-DF2 was 30% off, mostly too low, and misses). Without Au and Ag r²SCAN+rVV10's error is 32%, which would miss. The 31 on bare oxides and graphite were 18% off, which passes (rev-vdW-DF2 was 29% off, and misses). The 20 prefactors of desorption were 1.5 decades off, mostly too high, which only just passes, but is no better than guessing one value for all. The 16 free-energy barriers to a first reaction on metals were 26% off, mostly too low, which misses (rev-vdW-DF2 was 26% off, mostly too low, and misses). The 14 free-energy barriers to a layer's decomposition on metals were 51% off, mostly too high, which misses, and is no better than guessing one value for all (rev-vdW-DF2 was 50% off, and misses). The worst was four times too high, in a perfect layer that left its fragments no free site, and 3 more layers gave no value. The 10 chances that a precursor reacts at a collision were 4.2 decades off, too high in 8, which misses, and is no better than guessing one value for all (rev-vdW-DF2 was 4.0 decades off, too high in 8, and misses). About half of those references are our estimates from the dose that saturates a face, whereas the calculation is for its best site. The 12 chances that H₂ or CH₄ reacts at a collision with a metal were 1.6 decades off, too high in 12, which passes (rev-vdW-DF2 was 1.0 decades off, too high in 10, and passes). The 43 full layers' densities were 27% off, which misses. On metals the outcome was right for 42 of 43 molecules that react on heating, and 18 of 27 that leave whole, which misses. Another 5 of its slowest cases hadn't ended. No rate was checked for a precursor of Mo, Ru or Hf, on a native oxide, or for any precursor on a layer. The Si₃N₄ slab isn't in its lowest form. The values here count from the slab as it was prepared, unless they say otherwise.", "definitions": "Energies are electronic ones, in eV, with no zero-point term. A binding energy, a top and a reaction energy count from the surface and the molecule apart, and are negative where they lie lower. A reaction's top is its highest saddle, or what stands in for one, and its products may lie higher still. Its barrier is that top above the whole molecule's bound state, as it's given. No barrier was searched between that state and the gas or a path's start, so the desorption barrier is taken as the binding's size. A reaction's values are those of the site where its path was followed, and its product may lie lower at another. A table of the fastest reaction's rates takes each method's own fastest at each temperature. Where an earlier saddle is given, though, it does lie between the gas and the bound state, and the top is the highest after it. But on a layer each reaction's way in from the gas was followed too, and gives the top where it's the harder step. A layer's loss counts from the intact layer, with any co-reactant apart. It's that of one of the better-held molecules, so a weaker one may go sooner, and the last ones later. A method that has no value for it is given r²SCAN+rVV10's in the fates. Those and the uptakes are a freshly dosed layer's, before any co-reactant. A star marks what is bound to the surface, and ·H a molecule or ligand that has taken up a hydrogen.", "rates": {"about": "Rates are by transition-state theory, from each named method's energies on r²SCAN+rVV10's structures, with a value for each temperature. The spread is the range of the methods' logarithms. rev-vdW-DF2 and optB88-vdW are close kin, so their agreement shows little. Gases are ideal, with their translation, rigid rotation, symmetry number and spin. Calculated vibrations are r²SCAN+rVV10's harmonic ones, of the whole molecule and of the surface's light atoms that it engages. A small imaginary one counts as real, and any under 50 cm⁻¹ is raised to that. Estimated vibrations come from a rule of ours, which turns a gas's rigid motions into soft vibrations and is fitted to calculated ones, so their prefactors are only typical ones. On 919 calculated states, most of them outside that fit, it misses the free energy's thermal part by 12% on average (about 13-fold in a rate at 280 °C), and by far more with bulky ligands, so it's shifted to match a like calculated state where there is one. For a bulky precursor that is bonded or reacting on an insulator's layer, that shift instead comes from fits of ours to how tightly its structure is held, made on about 4,000 calculated states. With each face left out in turn, they miss those states' thermal part by 5% on average (about threefold in a rate at 250 °C). They're less sure in the most crowded states, and at a top that is no saddle. On a conductor's layer the same fits are used, and are less sure, since they were made on insulators. They're corrected there by half of their mean miss on the clean face, for that precursor or else for others. Every site is taken to cover 0.2 nm², to match the calculated one, to ignore its neighbours and to trap each molecule that strikes it while it's empty. Desorption follows from that by detailed balance. Where an earlier saddle lies between the gas and the bound molecule, desorption has to cross that too. “At once” marks a constant over kT/h, about 10¹³ s⁻¹, where this theory fails and no spread is given. A reaction's rate is how fast an unreacted site is converted for good, if that were its only reaction. A product can fall back until its by-product leaves, or until a further step uses it up, which is assumed to take a second. Only the time that a site spends unreacted is counted, so a rate can exceed that step's. A layer's group that leaves as a molecule counts as lost only once it's in the gas. An H atom that splits off an arriving molecule on a metal is assumed not to return. The rate includes the wait for a molecule, so it can't exceed the collisions, and methods that all reach that limit may still differ on the barrier. Tunnelling, other conformers and a weakly bound molecule's free gliding are left out, so the spread isn't the whole error. These are single steps on an ideal face, and not rates of growth.", "celsius": [150, 250, 350], "pressures_Pa": {"inhibitor": 100}}, "surfaces": {"Ru(0001)": {"is": "bare Ru(0001)", "work_function_eV": {"r²SCAN+rVV10": 5.15}}, "Si₃N₄": {"is": "amorphous Si₃N₄ with 4.3 NH₂ and 4.3 NH per nm²", "note": "This is one patch of 1.2 nm² of one glass, whose sites differ from each other and from other patches'. Its top has tetrahedra that share an edge, which may be unusually reactive.", "slab's_band_edges_from_the_vacuum_eV": {"r²SCAN+rVV10": {"highest_filled": -4.53, "lowest_empty": -0.76}, "HSE06-D3(BJ)": {"highest_filled": -5.15, "lowest_empty": -0.75}}}}, "precursor_on_the_clean_surfaces": {"Ru(0001)": {"cell": "1.01 nm², 64 atoms before the gas, 3×3 k-points and 540 eV", "doubts": ["Some of these results are doubtful; see the notes after them."], "whole_molecule": {"held_by": "10 bonds between its C and the face's Ru, 3 bonds between its Ru and the face's Ru and 1 bond between its O and the face's Ru", "shortest_distances_Å": {"its C to the face's Ru": 2.0, "its Ru to the face's Ru": 2.66, "its O to the face's Ru": 2.19}, "its_most_stretched_bond": "Ru–C, by 61%", "bader_charge_of_the_bound_molecule_e": -1.39, "binding_energy_eV": {"r²SCAN+rVV10": -4.17, "rev-vdW-DF2": -3.54, "optB88-vdW": -3.2, "spread": "0.97 eV (23%)"}, "vibrations": "calculated", "desorption": {"log10_prefactor_per_second_at_250_C": 18.9, "log10_rate_constant_per_second": {"r²SCAN+rVV10": [-32.3, -22.5, -15.8], "rev-vdW-DF2": [-24.7, -16.3, -10.7], "optB88-vdW": [-20.7, -13.1, -8.0], "spread": [11.6, 9.4, 7.8]}}}, "fastest_reaction_by_r²SCAN+rVV10_at_250_C": {"equation": "Ru(tmm)(CO)₃ → C₇H₅O₃Ru* + H*, by C–H scission", "doubts": ["Its top is the highest structure on the lowest way through all that DFT's search calculated, and may be no true saddle.", "Some of these results are doubtful; see the notes after them."], "sort": "scission of one of its C–H bonds", "lengths_at_its_top_Å": {"C–H, parting": 1.57}, "bader_charge_of_the_gas's_atoms_at_its_end_e": -1.74, "reaction_energy_eV": {"r²SCAN+rVV10": -4.55, "rev-vdW-DF2": -3.88, "optB88-vdW": -3.49, "spread": "1.06 eV (23%)"}, "vibrations": "calculated", "log10_prefactor_per_second_at_250_C": 13.1, "notes_on_the_results": {"doubts": ["An approximate top stands in for its transition state, so its rate is rough."]}}, "other_reactions": [{"equation": "Ru(tmm)(CO)₃ → Ru(tmm)(CO)₂* + CO*", "doubts": ["Some of these results are doubtful; see the notes after them."], "r²SCAN+rVV10": {"reaction_energy_eV": -4.26}, "notes_on_the_results": {"doubts": ["At 250 °C its product mostly falls back.", "Its top has no imaginary vibration among the atoms that were moved, so it's very flat, or needs more of the face to move.", "Its reaction energy is that of a lower form of the product, to which no way was calculated."]}}], "notes_on_the_results": {"doubts": ["The bound molecule has a bond far longer than in the gas (Ru–C, by 61%), so it's only loosely called whole. Its binding, and the barriers that count from it, are those of a molecule that has already opened or partly come apart."]}}, "Si₃N₄": {"cell": "1.16 nm², 105 atoms before the gas, 1×1 k-points and 540 eV", "whole_molecule": {"held_by": "no bond or hydrogen bond, going by distances", "shortest_distances_Å": {"its H to the face's N": 2.42}, "bader_charge_of_the_bound_molecule_e": -0.03, "binding_energy_eV": {"r²SCAN+rVV10": -0.68, "rev-vdW-DF2": -0.58, "optB88-vdW": -0.78, "HSE06-D3(BJ)": -0.76, "ωB97M-V": -0.72, "spread": "0.20 eV (29%)"}, "vibrations": "calculated", "desorption": {"log10_prefactor_per_second_at_250_C": 17.0, "log10_rate_constant_per_second": {"r²SCAN+rVV10": [10.3, 11.6, 12.4], "rev-vdW-DF2": [11.5, 12.6, "at once"], "optB88-vdW": [9.1, 10.6, 11.7], "HSE06-D3(BJ)": [9.3, 10.8, 11.8], "ωB97M-V": [9.8, 11.2, 12.1], "spread": [2.4, 2.0, null]}}}, "fastest_reaction_by_r²SCAN+rVV10_at_250_C": {"equation": "Ru(tmm)(CO)₃ → Ru(tmm)(CO)₂* + CO", "sort": "loss of its CO to the gas", "lengths_at_its_top_Å": {"Ru–C, parting": 2.59, "Ru–N, forming": 2.79}, "reaction_energy_with_the_by_product_in_the_gas_eV": {"r²SCAN+rVV10": 0.4, "rev-vdW-DF2": 0.5, "optB88-vdW": 0.27, "HSE06-D3(BJ)": 0.17, "ωB97M-V": 0.06, "spread": "0.44 eV (110%)"}, "desorption_barrier_of_the_by_product_eV": {"r²SCAN+rVV10": 0.23, "rev-vdW-DF2": 0.2, "optB88-vdW": 0.27, "HSE06-D3(BJ)": 0.23, "ωB97M-V": 0.22, "spread": "0.07 eV (30%)"}, "vibrations": "calculated", "log10_prefactor_per_second_at_250_C": 13.0}, "other_reactions": [{"equation": "N–H* + Ru(tmm)(CO)₃ → N–Ru(CO)₃(tmm·H)*", "doubts": ["Some of these results are doubtful; see the notes after them."], "r²SCAN+rVV10": {"reaction_energy_eV": -0.41}, "notes_on_the_results": {"doubts": ["At 250 °C its product mostly falls back.", "Its saddle is very loose, or another motion's.", "Its reaction energy is that of a lower form of the product, to which no way was calculated."]}}, {"equation": "Ru(tmm)(CO)₃ → RuC₇H₆O₃(NH₂)*, with what it took from the face in brackets", "r²SCAN+rVV10": {"reaction_energy_eV": -0.61}}]}}, "inhibitor_on_the_clean_surfaces": {"Ru(0001)": {"cell": "1.01 nm², 64 atoms before the gas, 3×3 k-points and 510 eV", "whole_molecule": {"held_by": "2 bonds between its Cl and the face's Ru", "shortest_distances_Å": {"its Cl to the face's Ru": 2.61}, "bader_charge_of_the_bound_molecule_e": 0.01, "binding_energy_eV": {"r²SCAN+rVV10": -0.9, "rev-vdW-DF2": -0.67, "optB88-vdW": -0.73, "spread": "0.23 eV (26%)"}, "vibrations": "calculated", "desorption": {"log10_prefactor_per_second_at_250_C": 16.3, "log10_rate_constant_per_second": {"r²SCAN+rVV10": [6.7, 8.5, 9.7], "rev-vdW-DF2": [9.4, 10.7, 11.6], "optB88-vdW": [8.7, 10.2, 11.2], "spread": [2.7, 2.2, 1.9]}}}, "fastest_reaction_by_r²SCAN+rVV10_at_250_C": {"equation": "SiMe₂Cl₂ → C₂H₅Cl₂Si* + H*, by C–H scission", "doubts": ["Some of these results are doubtful; see the notes after them."], "sort": "scission of one of its C–H bonds", "lengths_at_its_top_Å": {"C–H, parting": 1.4}, "bader_charge_of_the_gas's_atoms_at_its_end_e": -0.63, "reaction_energy_eV": {"r²SCAN+rVV10": -1.48, "rev-vdW-DF2": -1.12, "optB88-vdW": -1.05, "spread": "0.43 eV (29%)"}, "vibrations": "calculated", "log10_prefactor_per_second_at_250_C": 12.0, "notes_on_the_results": {"doubts": ["By r²SCAN+rVV10 at 250 °C its H could return within a second, so its rate holds only if that H is carried off.", "Its reaction energy is that of a lower form of the product, to which no way was calculated."]}}, "other_reactions": [{"equation": "SiMe₂Cl₂ → SiC₂H₆* + Cl* + Cl*", "doubts": ["Some of these results are doubtful; see the notes after them."], "r²SCAN+rVV10": {"reaction_energy_eV": -3.36}, "notes_on_the_results": {"doubts": ["Its reaction energy is that of a lower form of the product, to which no way was calculated."]}}, {"equation": "SiMe₂Cl₂ → SiC₂H₆* + Cl* + Cl*, in which further bonds part too", "doubts": ["Some of these results are doubtful; see the notes after them."], "r²SCAN+rVV10": {"reaction_energy_eV": -3.39}, "notes_on_the_results": {"doubts": ["Bonds other than its own changed too, and the energies include that.", "Its reaction energy is that of a lower form of the product, to which no way was calculated."]}}]}, "Si₃N₄": {"cell": "1.16 nm², 105 atoms before the gas, 1×1 k-points and 510 eV", "whole_molecule": {"held_by": "1 bond between its Si and the face's N and 4 hydrogen bonds between its Cl and the face's H", "shortest_distances_Å": {"its Si to the face's N": 1.84, "its Cl to the face's H": 2.4}, "its_most_stretched_bond": "Si–Cl, by 15%", "bader_charge_of_the_bound_molecule_e": -0.04, "binding_energy_eV": {"r²SCAN+rVV10": -0.58, "rev-vdW-DF2": -0.52, "optB88-vdW": -0.68, "HSE06-D3(BJ)": -0.78, "ωB97M-V": -0.69, "spread": "0.26 eV (45%)"}, "vibrations": "calculated", "desorption": {"log10_prefactor_per_second_at_250_C": 12.4, "log10_rate_constant_per_second": {"r²SCAN+rVV10": [5.2, 6.6, 7.5], "rev-vdW-DF2": [5.5, 6.8, 7.7], "optB88-vdW": [5.6, 6.9, 7.8], "HSE06-D3(BJ)": [4.6, 6.1, 7.1], "ωB97M-V": [4.8, 6.3, 7.2], "spread": [1.0, 0.8, 0.7]}}}, "fastest_reaction_by_r²SCAN+rVV10_at_250_C": {"equation": "N–H* + SiMe₂Cl₂ → N–SiMe₂Cl* + HCl", "sort": "exchange of its Cl with the face's N–H", "lengths_at_its_top_Å": {"N–H, parting": 1.44, "Si–Cl, parting": 3.31, "Si–N, forming": 1.74}, "earlier_saddle_on_the_way_to_the_bound_molecule_eV": {"r²SCAN+rVV10": 0.03, "rev-vdW-DF2": 0.06, "optB88-vdW": -0.1, "HSE06-D3(BJ)": -0.12, "ωB97M-V": -0.05, "spread": "0.18 eV"}, "reaction_energy_with_the_by_product_in_the_gas_eV": {"r²SCAN+rVV10": -0.2, "rev-vdW-DF2": -0.2, "optB88-vdW": -0.33, "HSE06-D3(BJ)": -0.39, "ωB97M-V": -0.32, "spread": "0.19 eV (95%)"}, "desorption_barrier_of_the_by_product_eV": {"r²SCAN+rVV10": 1.05, "rev-vdW-DF2": 0.95, "optB88-vdW": 1.01, "HSE06-D3(BJ)": 1.12, "ωB97M-V": 1.0, "spread": "0.17 eV (16%)"}, "vibrations": "calculated and estimated", "log10_prefactor_per_second_at_250_C": 13.5, "notes_on_the_results": {"doubts": ["Bonds other than its own changed too, and the energies include that.", "The bound molecule, or a like form of it, lies on its path, past a saddle at +0.03 eV in r²SCAN+rVV10. That saddle counts in the rate from the gas and in desorption, though another way in might be lower. The top that is given is the highest after it, and its vibrations are estimated.", "At its path's end the HCl has given its proton to another atom, so its desorption energy includes its forming again."]}}, "other_reactions": [{"equation": "SiMe₂Cl₂ → SiC₂H₆Cl* + Cl*", "r²SCAN+rVV10": {"reaction_energy_eV": -0.83}, "notes_on_the_results": {"doubts": ["At 250 °C its product mostly falls back."]}}]}}, "inhibitor_layers": {"Ru(0001)": {"form": "a layer of SiC₂H₅Cl₂ from SiMe₂Cl₂, held by C–Ru and Cl–Ru bonds (SiMe₂Cl₂ → SiC₂H₅Cl₂* + ½ H₂)", "molecules_in_the_cell": 4, "molecules_per_nm2": 2.5, "height_Å": 5.2, "bonds_to_the_face": {"Si–Ru": {"for_each_molecule": 0.2, "mean_Å": 2.29}, "C–Ru": {"for_each_molecule": 2.8, "mean_Å": 2.24}, "Cl–Ru": {"for_each_molecule": 1.2, "mean_Å": 2.62}}, "share_of_the_face_hidden_from_above": 0.82, "widest_opening_from_above_Å": 1.9, "widest_opening_with_one_missing_Å": 5.7, "energy_of_adding_the_first_eV": {"r²SCAN+rVV10": -0.85, "rev-vdW-DF2": -0.61, "optB88-vdW": -0.61, "spread": "0.24 eV (28%)"}, "loss_by_heat": {"doubts": ["Only the scission of one of each molecule's Si–C bonds was searched. Its other bonds may part far sooner.", "Some of these results are doubtful; see the notes after them."], "reaction_energy_eV": {"r²SCAN+rVV10": -1.34, "rev-vdW-DF2": -1.26, "optB88-vdW": -1.09, "spread": "0.25 eV (19%)"}, "vibrations": "estimated", "log10_rate_of_crossing_its_top_per_molecule_per_second": {"r²SCAN+rVV10": [12.9, 13.0, 13.1], "rev-vdW-DF2": [12.9, 13.0, 13.1], "optB88-vdW": [12.9, 13.0, 13.1], "spread": [0.0, 0.0, 0.0]}, "notes_on_the_results": {"doubts": ["No barrier was found on the path to its product.", "Bonds other than its own changed too, and the energies include that.", "In SiC₂H₅Cl₂* → SiCH₃Cl* + CH₂* + Cl* nothing was followed to the gas. Its products lie where the path ended, which may be far above their lowest places. So the molecule may decompose nearly as fast as it crosses that top.", "The layer stops before it's crowded, as one more molecule reacted further. Its open sites may make a loss far easier than in a denser layer.", "Of the layer's molecules, 1 broke further as it was packed. Only the others were tried, and the best held of those where the better-held half has none."]}}, "notes_on_the_results": {"doubts": ["With one more molecule, other bonds changed as DFT relaxed it, so a denser layer of further products may form."]}}, "Si₃N₄": {"form": "a layer of SiC₂H₆Cl from SiMe₂Cl₂, held by Si–N bonds, in place of some of the face's H (SiMe₂Cl₂ + H* → SiC₂H₆Cl* + HCl)", "molecules_in_the_cell": 3, "molecules_per_nm2": 2.6, "height_Å": 3.3, "bonds_to_the_face": {"Si–N": {"for_each_molecule": 1.0, "mean_Å": 1.71}}, "share_of_the_face_hidden_from_above": 0.76, "widest_opening_from_above_Å": 4.3, "widest_opening_with_one_missing_Å": 4.8, "face's_protons_left_in_the_cell": {"N–H": 12}, "energy_of_adding_the_first_eV": {"r²SCAN+rVV10": -0.2, "rev-vdW-DF2": -0.19, "optB88-vdW": -0.33, "HSE06-D3(BJ)": -0.38, "ωB97M-V": -0.32, "spread": "0.19 eV (95%)"}, "loss_by_heat": {"equation": "C₂H₇ClNSi* + H* → C₂H₈ClNSi", "doubts": ["Some of these results are doubtful; see the notes after them."], "reaction_energy_with_the_by_product_in_the_gas_eV": {"r²SCAN+rVV10": 3.49, "rev-vdW-DF2": 3.16, "optB88-vdW": 3.45, "HSE06-D3(BJ)": 3.7, "ωB97M-V": 3.75, "spread": "0.59 eV (17%)"}, "vibrations": "calculated", "log10_rate_per_molecule_per_second": {"r²SCAN+rVV10": [-21.2, -13.5, -8.3], "rev-vdW-DF2": [-17.4, -10.4, -5.7], "optB88-vdW": [-20.8, -13.1, -8.0], "HSE06-D3(BJ)": [-23.8, -15.6, -10.1], "ωB97M-V": [-24.4, -16.1, -10.4], "spread": [7.0, 5.7, 4.7]}, "notes_on_the_results": {"doubts": ["The layer is crowded, in that its weakest molecule gains 0.4 eV less than a lone one in r²SCAN+rVV10. Any one molecule's loss can relieve that, so a fast loss may only thin the layer."]}}}}, "precursor_on_a_full_layer": {"Si₃N₄": {"cell": "1.16 nm², with 132 atoms in the slab and its layer, 1×1 k-points and a cutoff of 540 eV", "not_searched": ["No attack on the inhibitor was searched, since none of the usual sorts suits it and this precursor.", "The clean face's reaction Ru(tmm)(CO)₃ → RuC₇H₆O₃(NH₂)*, with what it took from the face in brackets wasn't searched here.", "The products of loss of its CO to the gas didn't keep their bonds as DFT relaxed them."], "whole_molecule": {"held_by": "no bond or hydrogen bond, going by distances", "shortest_distances_Å": {"its H to an inhibitor's Cl": 2.72}, "height_of_its_Ru_above_the_undisturbed_layer's_highest_heavy_atom_Å": 2.4, "bader_charge_of_the_bound_molecule_e": -0.01, "binding_energy_eV": {"r²SCAN+rVV10": -0.55, "rev-vdW-DF2": -0.49, "optB88-vdW": -0.73, "HSE06-D3(BJ)": -0.58, "ωB97M-V": -0.61, "spread": "0.24 eV (44%)"}, "vibrations": "estimated", "desorption": {"log10_rate_constant_per_second": {"r²SCAN+rVV10": [12.4, "at once", "at once"], "rev-vdW-DF2": ["at once", "at once", "at once"], "optB88-vdW": [10.2, 11.6, 12.6], "HSE06-D3(BJ)": [11.9, "at once", "at once"], "ωB97M-V": [11.6, 12.8, "at once"]}}}}}, "precursor_on_a_layer_with_one_molecule_missing": {"Ru(0001)": {"note": "These take the layer as given, though r²SCAN+rVV10 doesn't show it to stay at 150 or 250 or 350 °C.", "not_searched": ["No further reaction was searched, since in the learned potential the precursor reacts freely with the face itself."], "whole_molecule": "No adsorbed state in which it stays whole is given.", "fastest_reaction_by_r²SCAN+rVV10_at_250_C": {"equation": "Ru(tmm)(CO)₃ → Ru(tmm)(CO)₂* + CO*", "doubts": ["Some of these results are doubtful; see the notes after them."], "sort": "scission of its Ru–CO bond", "lengths_at_its_top_Å": {"Ru–C, parting": 2.24}, "reaction_energy_eV": {"r²SCAN+rVV10": -4.12, "rev-vdW-DF2": -3.52, "optB88-vdW": -3.55, "spread": "0.60 eV (15%)"}, "vibrations": "estimated", "notes_on_the_results": {"doubts": ["The search moved inhibitors by up to 2.3 Å across the face, and the energies include that. No barrier to those moves was calculated, so the layer may block more than this shows."]}}, "other_reactions": [{"equation": "Ru(tmm)(CO)₃ → its products* (Ru–C parted)", "doubts": ["Some of these results are doubtful; see the notes after them."], "r²SCAN+rVV10": {"reaction_energy_eV": -4.12}, "notes_on_the_results": {"doubts": ["No barrier was found.", "That nothing hinders its way from the gas is the learned potential's finding alone.", "The search moved inhibitors by up to 2.3 Å across the face, and the energies include that. No barrier to those moves was calculated, so the layer may block more than this shows."]}}], "notes_on_the_results": {"doubts": ["No sound bound state of the whole precursor was found, but a pose reacted as DFT relaxed it."]}}, "Si₃N₄": {"cell": "1.16 nm², with 123 atoms in the slab and its layer, 1×1 k-points and a cutoff of 540 eV", "not_searched": ["No attack on the inhibitor was searched, since none of the usual sorts suits it and this precursor.", "The clean face's reaction Ru(tmm)(CO)₃ → RuC₇H₆O₃(NH₂)*, with what it took from the face in brackets wasn't searched here."], "whole_molecule": {"held_by": "no bond or hydrogen bond, going by distances", "shortest_distances_Å": {"its H to an inhibitor's Cl": 2.69}, "height_of_its_Ru_above_the_undisturbed_layer's_highest_heavy_atom_Å": 1.3, "bader_charge_of_the_bound_molecule_e": -0.03, "binding_energy_eV": {"r²SCAN+rVV10": -0.59, "rev-vdW-DF2": -0.52, "optB88-vdW": -0.8, "HSE06-D3(BJ)": -0.62, "ωB97M-V": -0.65, "spread": "0.28 eV (47%)"}, "vibrations": "estimated", "desorption": {"log10_prefactor_per_second_at_250_C": 17.6, "log10_rate_constant_per_second": {"r²SCAN+rVV10": [11.8, 12.9, "at once"], "rev-vdW-DF2": [12.7, "at once", "at once"], "optB88-vdW": [9.4, 11.0, 12.0], "HSE06-D3(BJ)": [11.5, 12.7, "at once"], "ωB97M-V": [11.1, 12.4, "at once"], "spread": [3.3, null, null]}}}, "fastest_reaction_by_r²SCAN+rVV10_at_250_C": {"equation": "Ru(tmm)(CO)₃ → Ru(tmm)(CO)₂* + CO", "doubts": ["Some of these results are doubtful; see the notes after them."], "sort": "loss of its CO to the gas", "lengths_at_its_top_Å": {"Ru–C, parting": 2.78, "Ru–N, forming": 2.83}, "reaction_energy_with_the_by_product_in_the_gas_eV": {"r²SCAN+rVV10": 0.92, "rev-vdW-DF2": 1.03, "optB88-vdW": 0.75, "HSE06-D3(BJ)": 0.81, "ωB97M-V": 0.57, "spread": "0.46 eV (50%)"}, "desorption_barrier_of_the_by_product_eV": {"r²SCAN+rVV10": 0.1, "rev-vdW-DF2": 0.09, "optB88-vdW": 0.13, "HSE06-D3(BJ)": 0.12, "ωB97M-V": 0.09, "spread": "0.04 eV (40%)"}, "vibrations": "estimated", "log10_prefactor_per_second_at_250_C": 13.0, "notes_on_the_results": {"doubts": ["Its saddle wasn't followed down to the reactants and the products."]}}}}, "comparison": {"about": "These are calculated steps on ideal slabs, and no forecast of whether or where a film grows, even where the methods agree. A rule that we built on such steps called 22 of 50 published cases of selective deposition rightly (44%), where always saying “no selectivity” gets 25. What follows comes from the same states as the rates above. The precursor's uptake is how often an empty site gains it for at least a second. Where the bound molecule stays that long, every collision is assumed to count, less any that a calculated saddle before that state turns back. Otherwise it's the collisions times the chance of its likeliest reaction that leaves its central atom there. It has a range where a product can fall back or carry that atom off, or where the whole molecule, if it ignored its neighbours, would fill most sites but leaves within a second, as the further step that uses that state up takes a second or no time. Where r²SCAN+rVV10 has a by-product leave within that second, its calculated exit is the further step, and gives no range. By our own criterion the inhibitor stays where a lone molecule takes the layer's form within 100 s at 100 Pa, and then can't return to the gas within a second. A form that loses an H to a metal, or an acidic one to a bare metallic nitride's N or a metal's adsorbed O (whose hop to the metal is assumed), stays instead unless it's over 0.2 eV uphill in free energy, with that H adsorbed or gone as H₂ at 0.1 Pa, and always where we lack the H's energy. The layer is then taken to be complete, unless heat removes one of its molecules, or takes one over the top of a scission on a metal (other than a β hydrogen's), within a second, which may only thin it, and the precursor then has no rate. Nor has it where a form that wouldn't last crosses such a top, or loses one of two fragments other than H, sooner than it returns to the gas. Otherwise, where no form stays the surface is taken to be clean, though a few molecules may still break there, and where only another form does, whose layer wasn't calculated, the precursor has no rate. A layer is full by our own cut-off on what a further molecule gains, and a missing molecule's site is as it was before the inhibitor came. Further bonds, cross-links and reactions of a molecule's leftover ligands are left out, and only a few sorts of loss were searched. A form that has given off a by-product is assumed not to return, though on a hydroxylated oxide it might, by taking a neighbouring OH's proton.", "the_inhibitor's_fate": {"Ru(0001)": {"note": "These leave out a possible way of decomposing, which wasn't searched.", "r²SCAN+rVV10": ["thins or decomposes", "thins or decomposes", "thins or decomposes"], "rev-vdW-DF2": ["thins or decomposes", "thins or decomposes", "thins or decomposes"], "optB88-vdW": ["thins or decomposes", "thins or decomposes", "thins or decomposes"]}, "Si₃N₄": {"r²SCAN+rVV10": ["stays", "stays", "stays"], "rev-vdW-DF2": ["stays", "stays", "stays"], "optB88-vdW": ["stays", "stays", "stays"], "HSE06-D3(BJ)": ["stays", "stays", "stays"], "ωB97M-V": ["stays", "stays", "stays"]}}, "log10_of_the_precursor's_uptake_on_Ru(0001)_over_that_on_Si₃N₄": {"without the inhibitor": {"r²SCAN+rVV10": ["9.8 to 14.6", "8.8 to 13.8", "8.1 to 12.2"], "rev-vdW-DF2": ["10.0 to 16.0", "8.9 to 14.4", "8.2 to 12.8"], "optB88-vdW": ["6.9 to 13.1", "6.4 to 11.8", "6.1 to 10.5"], "spread": [3.1, 2.6, 2.3]}}, "at_250_C": {"the inhibitor": "By r²SCAN+rVV10, on Ru(0001) the inhibitor thins or decomposes, and on Si₃N₄ it stays. On Ru(0001) the layer's form lasts only if the H that it loses is carried off. On Ru(0001) heat breaks up a better-held molecule of the layer in very roughly 10^-13 s (SiC₂H₅Cl₂* → SiCH₃Cl* + CH₂* + Cl*, -1.3 eV), though its fragments may rejoin. What that leaves can differ from the calculated gap. On Ru(0001) 1 of the layer's 4 molecules broke further as it was packed. On Si₃N₄ each of its molecules keeps a reactive group on its Si, whose further reactions are left out. On Si₃N₄ no rate is given for the layer's loss by H₂.", "without the inhibitor": "By r²SCAN+rVV10, on Ru(0001) the precursor binds by 4.2 eV and stays, and is assumed to be taken up at every collision, which is an upper limit, as any barrier on its way in is left out. On Ru(0001) its bound state already has a bond far longer than in the gas, and so is partly reacted. On Si₃N₄ the precursor is taken up by reacting (Ru(tmm)(CO)₃ → Ru(tmm)(CO)₂* + CO), at about 10^-10 s⁻¹, or at about 10^-5 s⁻¹ if the product of another path (N–H* + Ru(tmm)(CO)₃ → N–Ru(CO)₃(tmm·H)*), which can fall back, is used up at once. Its calculated uptake is at least tenfold faster on Ru(0001) by all 3 methods."}}, "run_times": {"about": "Measured hours of all the calculations that this pair draws on, most of which other records share. A card is a GPU.", "programs": ["dft", "dft", "PET-MAD-S 1.6.0", "simple-dftd3 1.7"], "r²SCAN+rVV10": {"core_hours": 1334.4}, "rev-vdW-DF2": {"core_hours": 154.47}, "optB88-vdW": {"core_hours": 207.27}, "HSE06-D3(BJ)": {"core_hours": 34.69, "card_hours": 0.07}, "ωB97M-V": {"core_hours": 151.89, "card_hours": 0.12}, "searches, and other runs": {"core_hours": 466.28, "card_hours": 0.24}}}